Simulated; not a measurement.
{"formula": "BaZrF6", "space_group": "Cmme", "property": "point defect", "of": {"defect": "interstitial Ba"}, "method": {"name": "DD-RSH-CAM supercell at one k-point, with the atoms held where r²SCAN left them after a search in PBEsol, and corrected for its size", "program": "VASP 6.6.1, with our DFT code for the band gap and the permittivities, and pydefect 0.10.1 for the correction"}, "notes": ["Charges from +2 to 0 were calculated, in a supercell of 96 atoms whose images lie 10.9 Å apart. There, at one mean-value k-point, away from Γ, VASP relaxed seven defect structures with PBEsol, and then, with r²SCAN, the best at each charge that the defect held. A relaxation stops, often at its first step in the second functional, once it is predicted to gain under 4 meV more in the first or 8 meV in the second, and that gain is counted. One that runs out of steps may have up to 50 meV left. The size correction (after Kumagai and Oba) uses a static permittivity of 8.8 to 13.8 by axis.", "VASP then ran DD-RSH-CAM on three of the defect's structures and on the perfect cell, with the atoms held. Those are the states that were stable in r²SCAN or might become so, and the hybrid hasn't tested any other charge. The valence-band top is the perfect cell's highest level, moved by r²SCAN's step from its k-point to the true top, and the gap of 12.5 eV is DD-RSH-CAM's by our DFT code. DD-RSH-CAM's share of exact exchange falls from 100% at short range to 41% at long range, which is the inverse of the crystal's electronic permittivity, and is half way between at 0.3 Å. Where a band edge is made of d levels whose shell isn't full, DD-RSH-CAM's gap can be far too wide: by 1 to 3 eV in the monoxides from MnO to NiO (Liu et al., 2020, J. Phys.: Condens. Matter 32, 015502). In our tests it is 0.7 eV too wide in TiO₂, whose shell is empty, and in LiCoO₂, whose cobalt has no moment, it is 6.5 eV where HSE06 gives 4.2.", "Only its likeliest places were calculated, so a lower one may have been missed.", "The remaining notes are on the crystal's structure and ground state.", "A real form can lie above another if it is made at high pressure or temperature. DFT can also misrank two forms, as r²SCAN puts rutile above anatase, and hcp Co above bcc.", "The gap of a halide in r²SCAN is typically 25 to 35% too narrow, by our tests."], "caution": "Some of these results are doubtful; see the notes after them.", "structure": {"cell": {"a": 7.626, "b": 11.514, "c": 5.464}, "sites": [["Ba", "4g", 0, 0.25, 0.4377], ["Zr", "4a", 0.25, 0, 0], ["F", "8m", 0, 0.0658, 0.1586], ["F", "16o", 0.1924, 0.1265, 0.7518]], "relaxed_in": "r²SCAN", "starting_structure": "a measured one from the Crystallography Open Database"}, "values": {"stable_charges": null, "transition_levels": null}, "ground_state": {"method": "r²SCAN", "program": "our DFT code", "energy_above_hull_meV_per_atom": 9, "magnetic_order": "none"}, "notes_on_the_results": {"notes": ["Its levels in DD-RSH-CAM aren't settled, since not every run finished soundly.", "Counting from the valence-band top, the study from r²SCAN's energies, in HSE06's gap of 8.7 eV, has (+2/+1) at 7.29 eV; (+1/0) at 7.67 eV. That puts (+2/+1) 1.43 eV and (+1/0) 1.05 eV below HSE06's conduction-band bottom.", "These further numbers aren't settled. By DD-RSH-CAM's own states, at +2 and 0, (+2/0) lies 2.12 eV below the conduction-band bottom.", "The remaining notes are on the crystal's structure and ground state.", "The crystal lies 9 meV per atom above another structure of this formula, a measured one (COD 2106543) in space group P2_1/c."], "on_the_method": {"known_error": "This sort of defect wasn't checked systematically, but donors' levels deeper than 0.1 eV were 0.4 eV from measured ones on average, and anion vacancies' 0.2 eV."}}, "run_times": {"this_property": ["Our DFT code, r²SCAN DFPT permittivity and Born charges with their ground state (16 atoms, 48 k-points, further k-points of its own for the field's response): 9 s on 16 vCPUs (AMD EPYC).", "Our DFT code, RPA@r²SCAN dielectric matrix at one q-point with its ground state (16 atoms, 2 k-points, 1,001 empty bands, 150 eV screening cutoff): 16 s on 16 vCPUs (AMD EPYC).", "Our DFT code, DD-RSH-CAM single point (16 atoms, 36 k-points): 48 s on 16 vCPUs (AMD EPYC).", "Our DFT code, DD-RSH-CAM's screened stand-in single point with band energies (16 atoms, 36 k-points, bands at 3 k-points): 93 s on 16 vCPUs (AMD EPYC).", "Our DFT code, r²SCAN single point (16 atoms, 48 k-points): 11 s on 4 vCPUs (AMD EPYC).", "Our DFT code, HSE06 single point with band energies (16 atoms, 36 k-points, bands at 3 k-points): 67 s on 16 vCPUs (AMD EPYC).", "Our DFT code, r²SCAN single point with band energies (16 atoms, 90 k-points, bands at 4 k-points): 16 s on 4 vCPUs (AMD EPYC).", "Our DFT code, r²SCAN DFPT Γ-point phonons, permittivity and Born charges with their ground state (16 atoms, 48 k-points, further k-points of its own for the field's response): 29 s on 16 vCPUs (AMD EPYC).", "pydefect, finite-size charge corrections, 8 runs: 2 to 4 s each on 4 vCPUs (AMD EPYC), summing to 21 s.", "Its runs, timed or not, include those on the perfect crystal, and the semilocal search for the defect's structures."]}}